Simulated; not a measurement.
{"formula": "AgHgPS4", "space_group": "Pc", "property": "second-order optical susceptibility", "method": {"name": "r²SCAN perturbation theory to third order, for the electrons at low frequency with the ions held", "program": "The DFT code, with our own scripts for the figures over directions", "known_error": "In our tests on 17 crystals with gaps over 1.5 eV in r²SCAN, a main entry was typically 15% from the one measured with infrared light and at worst 3 times it, in NaNO₂, and small entries were far rougher."}, "notes": ["The response has local fields but no excitons, and keeps r²SCAN's own gap, which is about 1.9 eV on its k-mesh, though a mesh can miss the band edges.", "d is half of χ⁽²⁾, in Voigt's notation with x along a, y along b and z normal to both. Symmetry, and Kleinman's at low frequency, gives the entries that aren't listed, and all change sign in the inverted crystal.", "A powder's d is Kurtz and Perry's root mean square over orientations, which ignores phase matching. The largest d is a size, without its sign.", "The tests that give the known error had no compound of Hg.", "The values leave out spin–orbit coupling.", "The remaining notes are on the crystal's structure and ground state.", "r²SCAN puts Cu's and Ag's filled d levels too high, so such a compound's gap is typically 0.6 to 1.1 eV too narrow, and can close."], "values": {"powder_d_pm_per_V": 34.9, "largest_d_with_pump_and_harmonic_polarised_alike_pm_per_V": 54.7, "light_polarised_for_that_d": "at θ = 74° from z and φ = 180° from x", "d_pm_per_V": {"d11": 42.0, "d32": 35.3, "d31": -28.9, "d13": -20.9, "d12": -16.5, "d33": 3.2}, "refractive_indices_for_light_polarised": {"along b": 2.52, "at θ = 14° from z and φ = 0° from x": 2.585, "at θ = 76° from z and φ = 180° from x": 2.602}, "miller_ratio_pm_per_V": 0.198}, "structure": {"cell": {"a": 6.32, "b": 6.486, "c": 9.835, "beta": 129.13}, "sites": [["Ag", "2a", 0, 0.1379, 0], ["Hg", "2a", 0.2457, 0.3156, 0.745], ["P", "2a", 0.49, 0.1839, 0.4963], ["S", "2a", 0.1302, 0.3091, 0.2832], ["S", "2a", 0.4294, 0.1193, 0.0261], ["S", "2a", 0.6225, 0.3478, 0.7172], ["S", "2a", 0.7762, 0.2148, 0.4602]], "relaxed_in": "r²SCAN", "starting_structure": "a calculated one from the Open Quantum Materials Database"}, "ground_state": {"method": "r²SCAN", "program": "dft", "energy_above_hull_meV_per_atom": 0, "magnetic_order": "none"}, "notes_on_the_results": {"notes": ["Miller's ratio is the powder's d over the cube of the mean linear susceptibility. The run bounds its own numerical error at 0.04 pm/V in an entry of d."]}, "run_times": {"this_property": ["r²SCAN DFPT Raman tensors and χ⁽²⁾ with their ground state (14 atoms, 48 k-points, 168-point k-mesh for the density and further k-points of its own for the field's response): 3.6 min on 16 vCPUs (AMD EPYC)."]}}